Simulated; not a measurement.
{"material": "amorphous SiO₂/largely crystalline HfO₂ with an oxide layer of 75% Lu and 25% V", "family": "dipole layers between amorphous silica and largely crystalline hafnia", "design": {"dopant": "Lu", "codopant": "V", "share": 25}, "added_cations_1e14_per_cm2": {"Lu": 5.44, "V": 1.81}, "method": "Learned potentials made this structure. NEP89 quenched the two films, and PET-MAD relaxed them, and then, with every mass set to 25 u, melted the middle of the stack at 5000 K, held it at 3200 K for 4.5 ps, cooled it to 1400 K in 9 ps and then to 100 K, and relaxed it. r²SCAN at 500 eV (PAW, Γ point, dipole correction) then relaxed it for up to 12 steps, towards 0.12 eV/Å. Atoms tagged 0 stayed where the potentials put them, and those tagged 2 moved as one body. The undoped stacks' and crystalline oxides' values were calculated beforehand in the DFT code, with the same PAW files. A threshold shift is the vacuum step of a blank, which is the same stack with a layer of HfO₂, less this stack's.", "check_against_measurements": "This method missed its check: for six elements, differences between mean shifts were 0.32 V off, where 0.25 was allowed and predicting no change gives 0.44. That supports a large change's direction, and not its size. The other quantities are unchecked. No measured shift was compared for Lu. No measured shift was compared for V.", "limits": "There is no silicon channel, gate metal or fixed charge, and the layer was put at the interface by hand. The potentials have no explicit long-range electrostatics. PET-MAD's energies favour large dipoles more than r²SCAN's do, so it probably exaggerates differences between layers. The slab's free faces can set its gap. The melt's height is fixed by an assumed volume for each oxide, which the added thickness mostly repeats.", "note": "This is one small glass. Its step scatters from glass to glass by 0.6 to 1.2 V, depending on the layer, so only the mean of many is a prediction. A state's shares are as the DFT code divides it among the atoms, and another division would give other shares.", "zero_of_the_shifts": "The blank only adds HfO₂ to HfO₂, which should shift nothing, yet its vacuum step lies 0.26 ± 0.05 V from that of the stack with no layer, for an unknown cause. So the zero of these shifts is unsure by about that much, and those from the blank were mostly more negative than the measured ones. This layer's mean shift is negative from the blank and positive from the stack with no layer, so the calculation doesn't show which way it moves a threshold.", "threshold_shift_of_all_cells_V": {"mean": -0.107, "standard_error": 0.081, "cells": 127, "mean_from_the_stack_with_no_layer": 0.166}, "r2SCAN": {"vacuum_step_hafnia_less_silica_eV": -0.977, "slab_gap_eV": 2.37, "highest_filled_state_shares": {"O": 0.96, "Si": 0.0, "Hf": 0.04, "V": 0.0, "Lu": 0.0}, "lowest_empty_state_shares": {"O": 0.29, "Si": 0.0, "Hf": 0.01, "V": 0.68, "Lu": 0.02}, "threshold_shift_V": -0.194, "largest_force_left_eV_per_angstrom": 0.092, "dopants": {"Lu": {"effective_coordination_number": 4.76, "oxygen_bond_angstrom": 2.177, "share_of_its_oxygens_on_Si": 0.3, "share_of_its_oxygens_on_Hf": 0.55}, "V": {"effective_coordination_number": 3.53, "oxygen_bond_angstrom": 1.701, "share_of_its_oxygens_on_Si": 0.0, "share_of_its_oxygens_on_Hf": 0.43}}, "Si_O_Si_bridges": 42, "oxygens_on_one_Si": 12, "O_O_bonds": 0}, "structure_from_the_learned_potentials": {"cell_angstrom": [10.5, 10.5, 29.0], "elements": "O O O O O Si Si O O O O O O O Si O O Si O O O Si Si Si Si O O Si O O O Si O Si O O O O O O O Si O O O Si O Si O O Si Si O O Si O Si O O Si Si O O O Si O Si O O Si O Si Hf Hf Hf Hf Hf O O O O Hf O O Hf O Hf Hf Hf O O O O Hf O Hf O O O O O O O O O O O O O O O Hf Hf O Hf O Hf O O O Hf O Hf O O O O Hf O Hf O Hf Hf Hf O O O O O O O O O Hf O O V O O V O O O Lu O Lu Lu O O O Lu O O O Lu Lu", "tags": "1110111100111110000111101000101100000110110110000100000100101100011000012121212121222121221112221112222122112112122122121111221111112122122122111111111111111111111111", "positions_angstrom": [[3.25, 8.619, 13.259], [2.487, 8.509, 10.613], [9.276, 1.75, 11.948], [6.349, 4.383, 5.602], [6.918, 9.039, 9.041], [3.645, 8.816, 11.743], [7.918, 2.891, 17.498], [4.868, 7.788, 11.298], [3.03, 7.819, 5.955], [0.044, 4.913, 8.333], [10.28, 0.24, 9.897], [1.476, 8.635, 17.047], [10.308, 9.797, 12.479], [5.866, 5.307, 11.412], [3.233, 1.073, 10.646], [4.617, 9.996, 6.123], [5.6, 1.878, 5.609], [1.66, 4.864, 8.389], [2.139, 3.711, 7.357], [2.264, 4.611, 9.859], [7.434, 7.615, 11.272], [6.64, 3.87, 11.311], [2.49, 9.253, 9.173], [7.954, 4.515, 5.867], [6.024, 6.799, 10.823], [3.749, 8.804, 8.304], [10.024, 2.492, 7.288], [2.183, 3.877, 5.736], [6.506, 3.12, 9.868], [4.959, 3.397, 7.682], [2.173, 1.943, 11.46], [9.455, 3.242, 11.296], [3.728, 3.622, 5.306], [8.817, 10.15, 6.003], [9.662, 0.844, 5.271], [1.021, 2.878, 5.141], [1.15, 9.013, 8.302], [6.168, 2.994, 12.612], [6.285, 6.574, 9.23], [2.187, 6.271, 7.794], [0.245, 3.909, 11.922], [5.023, 3.354, 13.761], [5.723, 0.973, 8.082], [9.383, 8.388, 9.642], [2.554, 0.346, 9.374], [6.803, 7.678, 8.154], [1.872, 5.429, 5.328], [10.202, 9.527, 8.785], [5.679, 7.827, 6.985], [5.279, 1.97, 14.652], [5.149, 3.364, 6.054], [10.038, 2.383, 5.661], [9.385, 9.998, 7.504], [8.171, 4.303, 7.482], [5.798, 0.552, 6.499], [4.258, 2.151, 9.996], [9.48, 3.697, 8.23], [8.848, 3.365, 5.121], [8.184, 4.174, 11.671], [4.233, 8.568, 6.79], [7.944, 8.824, 10.249], [9.354, 3.069, 9.693], [7.244, 10.468, 6.12], [8.555, 5.945, 5.35], [9.135, 7.288, 6.07], [3.635, 3.594, 13.066], [5.39, 2.386, 8.882], [8.223, 7.359, 7.428], [0.26, 7.228, 6.247], [1.817, 6.752, 6.283], [8.934, 8.699, 5.268], [9.658, 0.258, 11.412], [0.959, 1.338, 23.443], [5.185, 5.004, 19.864], [3.554, 3.089, 22.358], [7.964, 6.52, 18.399], [8.802, 6.588, 22.335], [3.769, 3.291, 20.16], [2.437, 4.837, 22.063], [6.397, 6.591, 19.732], [7.682, 4.839, 22.05], [10.192, 4.534, 19.685], [4.924, 3.093, 23.832], [7.367, 10.083, 23.868], [6.219, 1.337, 23.454], [8.861, 10.27, 20.009], [3.555, 6.59, 22.355], [4.692, 1.526, 16.575], [8.8, 10.088, 22.334], [2.111, 3.086, 23.879], [6.149, 10.429, 19.417], [1.274, 5.067, 18.347], [8.014, 7.079, 14.508], [6.219, 4.838, 23.452], [10.169, 3.088, 23.81], [0.963, 4.836, 23.445], [2.899, 6.404, 15.794], [8.079, 3.005, 15.856], [9.121, 3.007, 20.304], [4.964, 1.345, 21.873], [4.964, 8.339, 21.871], [7.368, 6.589, 23.866], [2.11, 6.589, 23.872], [3.689, 9.858, 20.207], [7.683, 8.338, 22.047], [10.211, 1.342, 21.853], [3.825, 1.415, 18.496], [2.005, 5.764, 12.87], [10.212, 8.342, 21.855], [5.459, 4.585, 14.728], [4.005, 8.34, 18.103], [6.22, 8.336, 23.45], [4.792, 5.768, 16.183], [7.367, 3.09, 23.868], [0.963, 8.34, 23.443], [3.908, 6.637, 20.293], [3.552, 10.092, 22.354], [4.923, 10.092, 23.826], [6.76, 5.819, 16.883], [2.108, 10.089, 23.876], [5.359, 1.759, 19.857], [9.189, 6.271, 19.981], [7.791, 10.283, 18.29], [0.536, 7.985, 14.703], [10.17, 6.59, 23.809], [4.923, 6.59, 23.831], [9.399, 6.636, 16.986], [5.059, 8.277, 19.735], [6.364, 3.387, 20.109], [2.713, 3.508, 18.378], [4.245, 4.951, 18.052], [2.189, 3.938, 11.711], [8.8, 3.089, 22.335], [10.231, 1.285, 19.733], [2.436, 1.341, 22.06], [10.211, 4.837, 21.857], [6.603, 0.254, 16.412], [2.438, 8.342, 22.062], [4.962, 4.843, 21.872], [1.066, 0.131, 18.893], [10.167, 10.094, 23.808], [7.683, 1.338, 22.057], [8.615, 4.285, 18.099], [2.838, 10.004, 18.353], [0.758, 0.16, 15.412], [3.585, 10.403, 16.394], [0.683, 6.392, 13.672], [8.834, 1.62, 18.054], [0.133, 5.322, 14.946], [0.204, 9.29, 15.97], [10.013, 6.605, 12.561], [8.107, 10.077, 11.23], [7.686, 9.819, 14.118], [7.34, 1.272, 14.65], [5.182, 7.651, 15.535], [8.449, 5.319, 15.52], [8.779, 8.39, 13.008], [9.146, 9.537, 16.676], [4.045, 10.401, 11.466], [7.207, 8.372, 18.029], [1.023, 6.402, 16.763], [3.308, 2.984, 16.554], [6.329, 2.445, 17.766], [1.028, 2.854, 19.377], [7.079, 8.533, 15.739], [3.28, 8.507, 15.312]]}, "structure_after_r2SCAN": {"cell_angstrom": [10.5, 10.5, 29.0], "elements": "O O O O O Si Si O O O O O O O Si O O Si O O O Si Si Si Si O O Si O O O Si O Si O O O O O O O Si O O O Si O Si O O Si Si O O Si O Si O O Si Si O O O Si O Si O O Si O Si Hf Hf Hf Hf Hf O O O O Hf O O Hf O Hf Hf Hf O O O O Hf O Hf O O O O O O O O O O O O O O O Hf Hf O Hf O Hf O O O Hf O Hf O O O O Hf O Hf O Hf Hf Hf O O O O O O O O O Hf O O V O O V O O O Lu O Lu Lu O O O Lu O O O Lu Lu", "tags": "1110111100111110000111101000101100000110110110000100000100101100011000012121212121222121221112221112222122112112122122121111221111112122122122111111111111111111111111", "positions_angstrom": [[3.259, 8.596, 13.233], [2.478, 8.521, 10.605], [9.257, 1.742, 11.936], [6.349, 4.383, 5.602], [6.915, 9.034, 9.044], [3.647, 8.821, 11.723], [7.86, 2.806, 17.434], [4.874, 7.8, 11.272], [3.03, 7.819, 5.955], [0.044, 4.913, 8.333], [10.286, 0.233, 9.899], [1.426, 8.573, 17.016], [10.31, 9.8, 12.488], [5.86, 5.304, 11.4], [3.22, 1.073, 10.622], [4.617, 9.996, 6.123], [5.6, 1.878, 5.609], [1.66, 4.864, 8.389], [2.139, 3.711, 7.357], [2.263, 4.604, 9.856], [7.442, 7.598, 11.26], [6.634, 3.868, 11.288], [2.49, 9.259, 9.164], [7.954, 4.515, 5.867], [6.023, 6.797, 10.813], [3.749, 8.804, 8.304], [10.024, 2.492, 7.288], [2.183, 3.877, 5.736], [6.513, 3.122, 9.843], [4.959, 3.397, 7.682], [2.109, 1.914, 11.397], [9.443, 3.231, 11.29], [3.728, 3.622, 5.306], [8.817, 10.15, 6.003], [9.662, 0.844, 5.271], [1.021, 2.878, 5.141], [1.15, 9.013, 8.302], [6.161, 2.964, 12.56], [6.286, 6.569, 9.22], [2.187, 6.271, 7.794], [0.23, 3.888, 11.931], [5.008, 3.266, 13.707], [5.723, 0.973, 8.082], [9.383, 8.382, 9.637], [2.574, 0.353, 9.332], [6.803, 7.678, 8.154], [1.872, 5.429, 5.328], [10.202, 9.527, 8.785], [5.679, 7.827, 6.985], [5.254, 1.879, 14.583], [5.149, 3.364, 6.054], [10.038, 2.383, 5.661], [9.385, 9.998, 7.504], [8.171, 4.303, 7.482], [5.798, 0.552, 6.499], [4.259, 2.158, 10.002], [9.48, 3.697, 8.23], [8.848, 3.365, 5.121], [8.176, 4.17, 11.656], [4.233, 8.568, 6.79], [7.948, 8.818, 10.248], [9.355, 3.062, 9.688], [7.244, 10.468, 6.12], [8.555, 5.945, 5.35], [9.135, 7.288, 6.07], [3.623, 3.479, 13.002], [5.386, 2.385, 8.881], [8.223, 7.359, 7.428], [0.26, 7.228, 6.247], [1.817, 6.752, 6.283], [8.934, 8.699, 5.268], [9.662, 0.251, 11.414], [0.886, 1.256, 23.385], [5.099, 4.919, 19.808], [3.481, 3.006, 22.3], [7.896, 6.445, 18.353], [8.729, 6.506, 22.277], [3.684, 3.212, 20.091], [2.364, 4.755, 22.004], [6.307, 6.503, 19.653], [7.609, 4.757, 21.992], [10.135, 4.459, 19.634], [4.852, 3.01, 23.774], [7.294, 10.001, 23.81], [6.146, 1.255, 23.396], [8.799, 10.188, 19.951], [3.482, 6.508, 22.297], [4.644, 1.451, 16.507], [8.727, 10.006, 22.276], [2.038, 3.004, 23.821], [6.085, 10.358, 19.356], [1.237, 5.008, 18.33], [7.996, 6.978, 14.447], [6.146, 4.756, 23.394], [10.096, 3.006, 23.752], [0.89, 4.754, 23.387], [2.836, 6.335, 15.761], [8.046, 2.917, 15.795], [9.065, 2.936, 20.246], [4.891, 1.262, 21.815], [4.891, 8.256, 21.813], [7.295, 6.506, 23.808], [2.037, 6.507, 23.814], [3.617, 9.783, 20.146], [7.61, 8.256, 21.989], [10.138, 1.26, 21.795], [3.761, 1.341, 18.422], [2.048, 5.707, 12.885], [10.139, 8.26, 21.797], [5.408, 4.498, 14.679], [3.954, 8.272, 18.033], [6.148, 8.254, 23.392], [4.73, 5.674, 16.128], [7.294, 3.007, 23.81], [0.89, 8.257, 23.384], [3.822, 6.555, 20.23], [3.479, 10.009, 22.296], [4.85, 10.009, 23.768], [6.707, 5.752, 16.815], [2.035, 10.007, 23.818], [5.278, 1.675, 19.807], [9.104, 6.178, 19.936], [7.722, 10.198, 18.248], [0.517, 7.937, 14.649], [10.097, 6.507, 23.751], [4.85, 6.508, 23.773], [9.347, 6.581, 16.95], [4.969, 8.184, 19.679], [6.282, 3.297, 20.05], [2.645, 3.421, 18.296], [4.182, 4.871, 17.99], [2.169, 3.899, 11.694], [8.727, 3.007, 22.277], [10.162, 1.21, 19.677], [2.363, 1.259, 22.002], [10.138, 4.755, 21.799], [6.551, 0.164, 16.357], [2.365, 8.26, 22.004], [4.889, 4.761, 21.814], [1.009, 0.058, 18.847], [10.094, 10.012, 23.75], [7.61, 1.256, 21.999], [8.549, 4.204, 18.024], [2.776, 9.943, 18.291], [0.732, 0.132, 15.41], [3.539, 10.333, 16.331], [0.706, 6.323, 13.668], [8.765, 1.537, 18.001], [0.117, 5.264, 14.939], [0.17, 9.245, 15.928], [10.066, 6.55, 12.52], [8.117, 10.07, 11.222], [7.666, 9.703, 14.075], [7.319, 1.151, 14.614], [5.134, 7.547, 15.476], [8.428, 5.236, 15.486], [8.83, 8.311, 13.0], [9.107, 9.482, 16.62], [4.031, 10.409, 11.455], [7.17, 8.29, 17.962], [0.977, 6.358, 16.771], [3.27, 2.917, 16.474], [6.266, 2.382, 17.688], [0.946, 2.767, 19.269], [7.033, 8.413, 15.69], [3.246, 8.436, 15.286]]}, "run_times": ["melt and quench of 2 cells with the learned potential PET-MAD, 64 runs (166 atoms): 2,154 to 5,784 s each on 4 vCPUs (AMD EPYC, Intel Xeon).", "r²SCAN relaxation, 128 runs (166 atoms): 105 to 1,331 s each on 16 vCPUs (AMD EPYC, Intel Xeon).", "HSE06 single point, 4 runs (166 atoms): 448 to 877 s each on 16 vCPUs (AMD EPYC, Intel Xeon)."]}